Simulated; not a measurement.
{"series": "S on P in GaP", "what_changes": "the dopant's concentration, and with it the shape of its ordered array", "about": "These values are gathered from the members' own records, and the series may have further members that aren't given here. A pair of members is compared in the methods that have both. The methods disagree on it if two put it in opposite orders, each by more than any stated margin, and it's otherwise too close to tell if one is within that margin. Signs are counted likewise. A percentage is null where the mean size is within the margin. Agreement between methods doesn't show that they're right.", "quantities": [{"quantity": "free electrons for each dopant, with holes negative", "methods_and_checks": ["Plane-wave PAW calculations in VASP 6.6.1 (our patched build) of ordered supercells with the undoped lattice, on r²SCAN's structures (with rVV10 in a layered host), with no spin–orbit coupling. Our own script unfolds their bands onto the host's."], "members": [{"member": "1.56% of the P sites (3.9×10²⁰ cm⁻³)", "r²SCAN": 1.0, "TASK": 1.0, "LAK": 1.0}, {"member": "3.12% of the P sites (7.7×10²⁰ cm⁻³)", "HSE06": 1.0, "r²SCAN": 1.0, "TASK": 1.0, "LAK": 1.0}, {"member": "6.25% of the P sites (1.5×10²¹ cm⁻³)", "HSE06": 1.0, "r²SCAN": 1.0, "TASK": 1.0, "LAK": 1.0}], "agreement": {"margin": 0.15, "all methods": {"on_each_member's_sign": {"agree": 3, "disagree": 0}, "on_each_pair's_order": {"agree": 0, "disagree": 0, "too_close_to_tell": 3}}, "TASK against r²SCAN": {"on_each_member's_sign": {"agree": 3, "disagree": 0}, "on_each_pair's_order": {"agree": 0, "disagree": 0, "too_close_to_tell": 3}, "mean_difference": 0.0, "mean_absolute_difference_as_percent_of_the_mean_size": 0.0, "mean_absolute_difference_in_changes_between_members_as_percent_of_their_mean_size": null}, "LAK against r²SCAN": {"on_each_member's_sign": {"agree": 3, "disagree": 0}, "on_each_pair's_order": {"agree": 0, "disagree": 0, "too_close_to_tell": 3}, "mean_difference": 0.0, "mean_absolute_difference_as_percent_of_the_mean_size": 0.0, "mean_absolute_difference_in_changes_between_members_as_percent_of_their_mean_size": null}, "HSE06 against r²SCAN": {"on_each_member's_sign": {"agree": 2, "disagree": 0}, "on_each_pair's_order": {"agree": 0, "disagree": 0, "too_close_to_tell": 1}, "mean_difference": 0.0, "mean_absolute_difference_as_percent_of_the_mean_size": 0.0, "mean_absolute_difference_in_changes_between_members_as_percent_of_their_mean_size": null}}}, {"quantity": "the change in the gap between the host's band edges, at the undoped lattice, in eV", "methods_and_checks": ["Plane-wave PAW calculations in VASP 6.6.1 (our patched build) of ordered supercells with the undoped lattice, on r²SCAN's structures (with rVV10 in a layered host), with no spin–orbit coupling. Our own script unfolds their bands onto the host's. None of these functionals has the carriers' dynamical screening, which narrows a real doped crystal's gap, and only the hybrid has part of their exchange. The gap's narrowing by carriers missed our check: for Si in β-Ga₂O₃ and Zn in GaAs, HSE06 gave only about 12% of that inferred from measurements, and the meta-GGAs about 5%. For 11 isovalent dopants in tetrahedral hosts and In₂O₃, HSE06's change of gap, with the lattice free, always had the measured sign, and a median error of 0.02 eV, or 18% (15 to 34% in the meta-GGAs). It missed our check on the differences between one host's dopants. The array's shape matters. For 147 dopants in two shapes of cell, scaled to one concentration, r²SCAN's change of gap differed by a median of 0.012 eV (28% of it), and for one in ten by over 0.04 eV, or more than its own size. The edges are the host's own, at Γ and at 0.86 of the way from Γ to X, and each is the mean of any states that the dopant splits, at one k-point of the cell. Its own states, a split-off one or another valley may lie further into the gap."], "members": [{"member": "1.56% of the P sites (3.9×10²⁰ cm⁻³)", "r²SCAN": -0.008, "TASK": -0.012, "LAK": -0.008}, {"member": "3.12% of the P sites (7.7×10²⁰ cm⁻³)", "HSE06": -0.017, "r²SCAN": 0.005, "TASK": 0.002, "LAK": 0.009}, {"member": "6.25% of the P sites (1.5×10²¹ cm⁻³)", "HSE06": -0.018, "r²SCAN": 0.028, "TASK": 0.019, "LAK": 0.037}], "agreement": {"margin": 0.01, "all methods": {"on_each_member's_sign": {"agree": 0, "disagree": 1, "too_close_to_tell": 2}, "on_each_pair's_order": {"agree": 2, "disagree": 0, "too_close_to_tell": 1}}, "TASK against r²SCAN": {"on_each_member's_sign": {"agree": 1, "disagree": 0, "too_close_to_tell": 2}, "on_each_pair's_order": {"agree": 3, "disagree": 0}, "mean_difference": -0.00533, "mean_absolute_difference_as_percent_of_the_mean_size": 39.0, "mean_absolute_difference_in_changes_between_members_as_percent_of_their_mean_size": 16.7}, "LAK against r²SCAN": {"on_each_member's_sign": {"agree": 1, "disagree": 0, "too_close_to_tell": 2}, "on_each_pair's_order": {"agree": 3, "disagree": 0}, "mean_difference": 0.00433, "mean_absolute_difference_as_percent_of_the_mean_size": 31.7, "mean_absolute_difference_in_changes_between_members_as_percent_of_their_mean_size": 25.0}, "HSE06 against r²SCAN": {"on_each_member's_sign": {"agree": 0, "disagree": 1, "too_close_to_tell": 1}, "on_each_pair's_order": {"agree": 0, "disagree": 0, "too_close_to_tell": 1}, "mean_difference": -0.034, "mean_absolute_difference_as_percent_of_the_mean_size": 206.1, "mean_absolute_difference_in_changes_between_members_as_percent_of_their_mean_size": 104.3}}}, {"quantity": "the Fermi level's depth into the conduction band, in eV", "methods_and_checks": ["Plane-wave PAW calculations in VASP 6.6.1 (our patched build) of ordered supercells with the undoped lattice, on r²SCAN's structures (with rVV10 in a layered host), with no spin–orbit coupling. Our own script unfolds their bands onto the host's. The rise of the absorption edge, or of the Fermi level over the valence edge, missed our check: for 10 donors in oxides and GaN, HSE06's was always above the measured one, by a median of 0.24 eV, or 82%, and the meta-GGAs' by 0.23 to 0.29 eV. It had the right order in 39 of the 41 pairs of one lab's samples that differ by over 0.05 eV. Between two shapes of cell, for 120 donors and acceptors in r²SCAN, the dopant's effect on the Fermi level differed by a median of 0.006 eV (2% of its depth), and for one in ten by over 0.04 eV (9%). Its effect on the mass differed by under 4% of the mass for nine in ten."], "members": [{"member": "1.56% of the P sites (3.9×10²⁰ cm⁻³)", "r²SCAN": 0.133, "TASK": 0.14, "LAK": 0.129}, {"member": "3.12% of the P sites (7.7×10²⁰ cm⁻³)", "HSE06": 0.241, "r²SCAN": 0.221, "TASK": 0.23, "LAK": 0.216}, {"member": "6.25% of the P sites (1.5×10²¹ cm⁻³)", "HSE06": 0.345, "r²SCAN": 0.299, "TASK": 0.304, "LAK": 0.285}], "agreement": {"margin": 0.03, "all methods": {"on_each_member's_sign": {"agree": 3, "disagree": 0}, "on_each_pair's_order": {"agree": 3, "disagree": 0}}, "TASK against r²SCAN": {"on_each_member's_sign": {"agree": 3, "disagree": 0}, "on_each_pair's_order": {"agree": 3, "disagree": 0}, "mean_difference": 0.007, "mean_absolute_difference_as_percent_of_the_mean_size": 3.2, "mean_absolute_difference_in_changes_between_members_as_percent_of_their_mean_size": 2.4}, "LAK against r²SCAN": {"on_each_member's_sign": {"agree": 3, "disagree": 0}, "on_each_pair's_order": {"agree": 3, "disagree": 0}, "mean_difference": -0.00767, "mean_absolute_difference_as_percent_of_the_mean_size": 3.5, "mean_absolute_difference_in_changes_between_members_as_percent_of_their_mean_size": 6.0}, "HSE06 against r²SCAN": {"on_each_member's_sign": {"agree": 2, "disagree": 0}, "on_each_pair's_order": {"agree": 1, "disagree": 0}, "mean_difference": 0.033, "mean_absolute_difference_as_percent_of_the_mean_size": 12.7, "mean_absolute_difference_in_changes_between_members_as_percent_of_their_mean_size": 33.3}}}, {"quantity": "the electrons' optical mass, in free electron masses", "methods_and_checks": ["Plane-wave PAW calculations in VASP 6.6.1 (our patched build) of ordered supercells with the undoped lattice, on r²SCAN's structures (with rVV10 in a layered host), with no spin–orbit coupling. Our own script unfolds their bands onto the host's. The masses missed our check against measured plasma energies: for 10 pairs of host and dopant, HSE06's median error was 32%, and the meta-GGAs' 19 to 34%. In HSE06, Mo in In₂O₃ got no mass, and counts as a miss. P in Ge was within 1%, Sn in In₂O₃ about 10% too light, C in GaAs 45% too heavy, and Nb in SrTiO₃ 65% too light. Two labs' masses for Al in ZnO themselves differ by a factor of 1.8. Between two shapes of cell, for 120 donors and acceptors in r²SCAN, the dopant's effect on the Fermi level differed by a median of 0.006 eV (2% of its depth), and for one in ten by over 0.04 eV (9%). Its effect on the mass differed by under 4% of the mass for nine in ten."], "members": [{"member": "1.56% of the P sites (3.9×10²⁰ cm⁻³)", "r²SCAN": 0.393, "TASK": 0.357, "LAK": 0.399}, {"member": "3.12% of the P sites (7.7×10²⁰ cm⁻³)", "HSE06": 0.408, "r²SCAN": 0.421, "TASK": 0.408, "LAK": 0.449}, {"member": "6.25% of the P sites (1.5×10²¹ cm⁻³)", "HSE06": 0.412, "r²SCAN": 0.409, "TASK": 0.404, "LAK": 0.44}], "agreement": {"margin": 0.03, "all methods": {"on_each_member's_sign": {"agree": 3, "disagree": 0}, "on_each_pair's_order": {"agree": 0, "disagree": 0, "too_close_to_tell": 3}}, "TASK against r²SCAN": {"on_each_member's_sign": {"agree": 3, "disagree": 0}, "on_each_pair's_order": {"agree": 0, "disagree": 0, "too_close_to_tell": 3}, "mean_difference": -0.018, "mean_absolute_difference_as_percent_of_the_mean_size": 4.4, "mean_absolute_difference_in_changes_between_members_as_percent_of_their_mean_size": null}, "LAK against r²SCAN": {"on_each_member's_sign": {"agree": 3, "disagree": 0}, "on_each_pair's_order": {"agree": 0, "disagree": 0, "too_close_to_tell": 3}, "mean_difference": 0.0217, "mean_absolute_difference_as_percent_of_the_mean_size": 5.3, "mean_absolute_difference_in_changes_between_members_as_percent_of_their_mean_size": null}, "HSE06 against r²SCAN": {"on_each_member's_sign": {"agree": 2, "disagree": 0}, "on_each_pair's_order": {"agree": 0, "disagree": 0, "too_close_to_tell": 1}, "mean_difference": -0.005, "mean_absolute_difference_as_percent_of_the_mean_size": 1.9, "mean_absolute_difference_in_changes_between_members_as_percent_of_their_mean_size": null}}}, {"quantity": "the electrons' optical mass over that of the undoped host's rigid bands with as many, less one, in %", "methods_and_checks": ["Plane-wave PAW calculations in VASP 6.6.1 (our patched build) of ordered supercells with the undoped lattice, on r²SCAN's structures (with rVV10 in a layered host), with no spin–orbit coupling. Our own script unfolds their bands onto the host's. Between two shapes of cell, for 120 donors and acceptors in r²SCAN, the dopant's effect on the Fermi level differed by a median of 0.006 eV (2% of its depth), and for one in ten by over 0.04 eV (9%). Its effect on the mass differed by under 4% of the mass for nine in ten."], "members": [{"member": "1.56% of the P sites (3.9×10²⁰ cm⁻³)", "r²SCAN": 0.0, "TASK": 1.0, "LAK": 1.0}, {"member": "3.12% of the P sites (7.7×10²⁰ cm⁻³)", "HSE06": -2.0, "r²SCAN": 1.0, "TASK": 2.0, "LAK": 2.0}, {"member": "6.25% of the P sites (1.5×10²¹ cm⁻³)", "HSE06": 1.0, "r²SCAN": 2.0, "TASK": 2.0, "LAK": 3.0}], "agreement": {"margin": 8.0, "all methods": {"on_each_member's_sign": {"agree": 0, "disagree": 0, "too_close_to_tell": 3}, "on_each_pair's_order": {"agree": 0, "disagree": 0, "too_close_to_tell": 3}}, "TASK against r²SCAN": {"on_each_member's_sign": {"agree": 0, "disagree": 0, "too_close_to_tell": 3}, "on_each_pair's_order": {"agree": 0, "disagree": 0, "too_close_to_tell": 3}, "mean_difference": 0.667, "mean_absolute_difference_as_percent_of_the_mean_size": null, "mean_absolute_difference_in_changes_between_members_as_percent_of_their_mean_size": null}, "LAK against r²SCAN": {"on_each_member's_sign": {"agree": 0, "disagree": 0, "too_close_to_tell": 3}, "on_each_pair's_order": {"agree": 0, "disagree": 0, "too_close_to_tell": 3}, "mean_difference": 1.0, "mean_absolute_difference_as_percent_of_the_mean_size": null, "mean_absolute_difference_in_changes_between_members_as_percent_of_their_mean_size": null}, "HSE06 against r²SCAN": {"on_each_member's_sign": {"agree": 0, "disagree": 0, "too_close_to_tell": 2}, "on_each_pair's_order": {"agree": 0, "disagree": 0, "too_close_to_tell": 1}, "mean_difference": -2.0, "mean_absolute_difference_as_percent_of_the_mean_size": null, "mean_absolute_difference_in_changes_between_members_as_percent_of_their_mean_size": null}}}, {"quantity": "the change in the gap once the lattice is free, in eV", "methods_and_checks": ["Plane-wave PAW calculations in VASP 6.6.1 (our patched build) of ordered supercells with the undoped lattice, on r²SCAN's structures (with rVV10 in a layered host), with no spin–orbit coupling. Our own script unfolds their bands onto the host's. None of these functionals has the carriers' dynamical screening, which narrows a real doped crystal's gap, and only the hybrid has part of their exchange. The gap's narrowing by carriers missed our check: for Si in β-Ga₂O₃ and Zn in GaAs, HSE06 gave only about 12% of that inferred from measurements, and the meta-GGAs about 5%. For 11 isovalent dopants in tetrahedral hosts and In₂O₃, HSE06's change of gap, with the lattice free, always had the measured sign, and a median error of 0.02 eV, or 18% (15 to 34% in the meta-GGAs). It missed our check on the differences between one host's dopants. The array's shape matters. For 147 dopants in two shapes of cell, scaled to one concentration, r²SCAN's change of gap differed by a median of 0.012 eV (28% of it), and for one in ten by over 0.04 eV, or more than its own size. The edges are the host's own, at Γ and at 0.86 of the way from Γ to X, and each is the mean of any states that the dopant splits, at one k-point of the cell. Its own states, a split-off one or another valley may lie further into the gap. To that is added the undoped host's change of gap, in r²SCAN, under the strain that would free the doped cell."], "members": [{"member": "3.12% of the P sites (7.7×10²⁰ cm⁻³)", "HSE06": -0.016, "r²SCAN": 0.005, "TASK": 0.002, "LAK": 0.01}, {"member": "6.25% of the P sites (1.5×10²¹ cm⁻³)", "HSE06": -0.016, "r²SCAN": 0.03, "TASK": 0.021, "LAK": 0.039}], "agreement": {"margin": 0.01, "all methods": {"on_each_member's_sign": {"agree": 0, "disagree": 1, "too_close_to_tell": 1}, "on_each_pair's_order": {"agree": 0, "disagree": 0, "too_close_to_tell": 1}}, "r²SCAN against HSE06": {"on_each_member's_sign": {"agree": 0, "disagree": 1, "too_close_to_tell": 1}, "on_each_pair's_order": {"agree": 0, "disagree": 0, "too_close_to_tell": 1}, "mean_difference": 0.0335, "mean_absolute_difference_as_percent_of_the_mean_size": 209.4, "mean_absolute_difference_in_changes_between_members_as_percent_of_their_mean_size": null}, "TASK against HSE06": {"on_each_member's_sign": {"agree": 0, "disagree": 1, "too_close_to_tell": 1}, "on_each_pair's_order": {"agree": 0, "disagree": 0, "too_close_to_tell": 1}, "mean_difference": 0.0275, "mean_absolute_difference_as_percent_of_the_mean_size": 171.9, "mean_absolute_difference_in_changes_between_members_as_percent_of_their_mean_size": null}, "LAK against HSE06": {"on_each_member's_sign": {"agree": 0, "disagree": 1, "too_close_to_tell": 1}, "on_each_pair's_order": {"agree": 0, "disagree": 0, "too_close_to_tell": 1}, "mean_difference": 0.0405, "mean_absolute_difference_as_percent_of_the_mean_size": 253.1, "mean_absolute_difference_in_changes_between_members_as_percent_of_their_mean_size": null}}}, {"quantity": "the lattice's mean linear strain over the dopants' density, in Å³", "methods_and_checks": ["r²SCAN in VASP 6.6.1 (our patched build): the stress of an ordered supercell, relaxed at the undoped lattice, over the host's stiffness. Against measured lattices, for 17 dopants in Si, Ge, diamond, GaAs, GaSb and two oxides, the median error in the strain over the dopants' density was 0.25 Å³, or 9%, with every sign right, which passed our check. In those oxides, Nb's in SrTiO₃ was 1% too large, and Sn's in In₂O₃ 37% too small. It has no layered host. "], "members": [{"member": "3.12% of the P sites (7.7×10²⁰ cm⁻³)", "r²SCAN": 0.1}, {"member": "6.25% of the P sites (1.5×10²¹ cm⁻³)", "r²SCAN": 0.23}]}]}